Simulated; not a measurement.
{"formula": "Rb3AgSi4", "space_group": "Pmmn", "property": "effective masses", "method": {"name": "r²SCAN without spin–orbit coupling or phonons, as the bare bands' conductivity masses, averaged over each edge's carriers at 300 K", "program": "The DFT code and BoltzTraP2 26.3.1", "known_error": "In our tests against HSE06 with spin–orbit coupling, r²SCAN's mean masses were 8% off for the electrons of 12 semiconductors and 13% off for the holes of nine, which were mostly too light."}, "notes": ["A carrier's mass is the harmonic mean over directions.", "The distance to the next band is the least at one k-point, among the states within 0.1 eV of the edge.", "Spin–orbit coupling splits a degenerate valence top, and can make the holes' density-of-states mass lighter.", "Values are capped at 50 mₑ. A heavier mass is only rough, and the interpolation's noise can make it far too light.", "Coordinates of k are in the reciprocal axes of the conventional cell.", "The remaining notes are on the crystal's structure and ground state.", "In an intermetallic compound, boride, carbide or silicide of a transition metal, the gap in r²SCAN can be too wide as well as too narrow."], "values": {"electron_mass_mₑ": 0.6, "electron_masses_by_direction_mₑ": {"along c": 0.43, "along a": 0.63, "along b": 0.88}, "electron_density_of_states_mass_mₑ": 0.99, "effective_density_of_conduction_states_at_300_K_per_cm3": 2.5e+19, "conduction_bottom_at": "zone-boundary point k = (0.5, 0.5, 0)", "distance_to_the_next_conduction_band_eV": 0.0, "hole_mass_mₑ": 0.59, "hole_masses_by_direction_mₑ": {"along c": 0.21, "along a": 2.5, "along b": "over 50"}, "hole_density_of_states_mass_mₑ": 4.4, "effective_density_of_valence_states_at_300_K_per_cm3": 2.3e+20, "valence_top_at": "zone-boundary point k = (0.5, 0.5, 0.5)", "distance_to_the_next_valence_band_eV": 0.0}, "structure": {"origin_choice": 2, "cell": {"a": 6.913, "b": 12.326, "c": 6.055}, "sites": [["Rb", "2a", 0.25, 0.25, 0.072], ["Rb", "4e", 0.25, 0.0186, 0.6622], ["Ag", "2b", 0.25, 0.75, 0.807], ["Si", "4e", 0.25, 0.6464, 0.1752], ["Si", "4f", 0.5674, 0.25, 0.5649]], "relaxed_in": "r²SCAN", "starting_structure": "a calculated one, made by putting other elements into a structure from the Materials Project or the Crystallography Open Database and relaxing it with the learned potential PET-OMat"}, "ground_state": {"method": "r²SCAN", "program": "dft", "energy_above_hull_meV_per_atom": 0, "magnetic_order": "none"}, "notes_on_the_results": {"notes": ["Two bands meet at the conduction bottom, to within 5 meV.", "Holes, whose edge lies at the zone-boundary point k = (0.5, 0.5, 0.5): 0.21 mₑ along c, 2.50 along a and 80 along b, with a harmonic mean of 0.59. Their density-of-states mass, with all bands and valleys, is 4.39 mₑ. Two bands meet at the edge, to within 5 meV."]}, "run_times": {"this_property": ["r²SCAN single point with band energies, 6 runs (16 atoms, 16 k-points): from 4 s (bands at 28 k-points) to 24 s (bands at 320 k-points) on 16 vCPUs, summing to 80 s.", "r²SCAN single point with band energies (16 atoms, 16 k-points, bands at 1 k-point): 8 s on 4 vCPUs (AMD EPYC).", "BoltzTraP2, band interpolation and Boltzmann transport (16 atoms, 10 bands, 663 irreducible k-points): 13 s on 4 vCPUs (AMD EPYC).", "Together these used 23 vCPU-minutes."]}}